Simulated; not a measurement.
{"formula": "FeZnSb6", "space_group": "C2/m", "property": "magnetic ground state among collinear orders", "method": {"name": "r²SCAN+rVV10", "program": "dft", "known_error": "On metals of V to Ni other than oxides and halides in our tests, it told rightly whether a magnet has a net moment or is an antiferromagnet in 82 of 96, made strong magnets' net moments 14% too large on average, and gave moments to 13 of 22 that have no magnetic order. Its competing phases and elements may have used any of our builds. Put on one zero, their energies agreed within 0.13 meV per atom in nine of ten, but about one magnetic run in fifty ended in another state."}, "notes": ["The moments are spins alone, and a site's is that within a sphere whose radius is about 0.4 of its atom's shortest bond.", "The values with spin–orbit coupling rest on a further run, with no atom moved and the spins started along c. All the others leave it out.", "r²SCAN puts the magnetic metals Cr, Fe and Co too low in energy beside many of their compounds, so one that has been made can seem unstable, most of all where that element is among its competing phases.", "Plain r²SCAN's moments in the antiferromagnetic metals that we tested were about right where the measured ones are large, but 1 to 2 μB too high where those are about 2 μB or less. Plain r²SCAN also gives moments, small or large, to many metals that have no magnetic order."], "caution": "Some of these results are doubtful; see the notes after them.", "values": {"magnetic_order": "antiferromagnetic", "kind_of_order_is_decided_in_this_method": true, "net_moment_μB_per_formula_unit": 0.0, "site_moments_μB": {"Fe": [1.3, -1.3]}, "with_spin_orbit": {"sizes_of_spin_moments_μB": {"Fe": 1.26}}, "without_it_on_the_same_k_points": {"sizes_of_spin_moments_μB": {"Fe": 1.28}}, "list_of_orders": [{"order": "the ground state's order (spins opposed in all of the Fe–Fe pairs at 4.62 Å, none at 6.60 Å and none at 6.71 Å)", "energy_meV_per_magnetic_atom": -10.5}, {"order": "parallel spins", "energy_meV_per_magnetic_atom": 0}, {"order": "spins opposed in all of the Fe–Fe pairs at 4.62 Å, none at 6.60 Å and all at 6.71 Å", "energy_meV_per_magnetic_atom": 6.4}, {"order": "spins opposed in all of the Fe–Fe pairs at 4.62 Å, all at 6.60 Å and none at 6.71 Å", "energy_meV_per_magnetic_atom": 9.1}]}, "structure": {"cell": {"a": 13.199, "b": 9.239, "c": 9.384, "beta": 134.4}, "sites": [["Fe", "4e", 0.25, 0.25, 0], ["Zn", "4f", 0.25, 0.25, 0.5], ["Sb", "4i", 0.1413, 0, 0.2915], ["Sb", "4i", 0.1748, 0, 0.0191], ["Sb", "8j", 0.0147, 0.3437, 0.858], ["Sb", "8j", 0.1525, 0.1593, 0.6677]], "relaxed_in": "r²SCAN+rVV10", "starting_structure": "a calculated one from the Alexandria database"}, "ground_state": {"method": "r²SCAN+rVV10", "program": "dft", "energy_above_hull_meV_per_atom": 108}, "notes_on_the_results": {"notes": ["By their coarse meshes of k-points, the list's energies can be several meV off.", "Spins are opposed in all of the Fe–Fe pairs at 4.62 Å and in none at 6.60 Å. The spins form alternating (010) layers, 4.6 Å apart.", "This is the lowest state found from 15 collinear starts. The list's distances and energies, per Fe, are from rougher runs with fewer k-points, on the structure relaxed from parallel spins. With the two compared states relaxed and with the full k-points, this state lies 13.3 meV per Fe below parallel spins. The list leaves out further states, from +9.8 up."]}}